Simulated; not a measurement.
{"formula": "Mg3CuGa3Ge2", "space_group": "P-62m", "property": "plasma frequency and Fermi velocity", "method": {"name": "r²SCAN", "program": "The DFT code and BoltzTraP2 26.3.1", "known_error": "In our tests on 28 metals, its plasma frequencies missed the measured ones by 13% in the median and were mostly too high, most of all in the magnets Fe and FeSn, at 1.7 and 2.6 times the measured."}, "notes": ["BoltzTraP2 interpolated the bands from 714 irreducible k-points. The sums over the Fermi surface are at 300 K, without spin–orbit coupling. The plasma frequency is Drude's, unscreened. All electrons are taken to have one mean free path λ, which isn't calculated. Correlations that make electrons heavier are left out."], "values": {"plasma_frequency_eV": 5.27, "rms_fermi_velocity_1e5_m_per_s": 8.78, "resistivity_times_mean_free_path_1e-16_ohm_m2": 16.5, "lowest_plasma_frequency_eV": 5.03, "highest_plasma_frequency_eV": 5.72, "resistivity_times_mean_free_path_along_best_axis_1e-16_ohm_m2": 14.3, "resistivity_times_mean_free_path_along_worst_axis_1e-16_ohm_m2": 17.8}, "structure": {"cell": {"a": 6.724, "c": 3.996}, "sites": [["Mg", "3f", 0.3993, 0, 0], ["Cu", "1a", 0, 0, 0], ["Ga", "3g", 0.7598, 0, 0.5], ["Ge", "2d", "1/3", "2/3", 0.5]], "relaxed_in": "r²SCAN", "starting_structure": "a calculated one from the Alexandria database"}, "ground_state": {"method": "r²SCAN", "program": "dft", "energy_above_hull_meV_per_atom": 67, "magnetic_order": "none"}, "notes_on_the_results": {"notes": ["The plasma frequency is 5.03 eV in the ab plane and 5.72 along c, with a root mean square of 5.27. On their own k-mesh, these sums have 0.24 states per eV and atom at the Fermi level.", "The resistivity times λ is 17.8 × 10⁻¹⁶ Ω m² in the ab plane and 14.3 along c, with a harmonic mean of 16.5."]}, "run_times": {"this_property": ["r²SCAN single point with band energies, 2 runs (9 atoms, 360 k-points): 22 s (bands at 56 k-points) and 31 s (bands at 126 k-points) on 4 vCPUs (AMD EPYC).", "r²SCAN single point with band energies, 5 runs (9 atoms, 360 k-points): from 11 s (bands at 288 k-points) to 24 s (bands at 320 k-points) on 16 vCPUs (AMD EPYC), summing to 1.7 min.", "BoltzTraP2, band interpolation and Boltzmann transport, 4 runs (9 atoms, 6 bands): from 10 s (56 irreducible k-points) to 15 s (714 irreducible k-points) on 4 vCPUs (AMD EPYC), summing to 47 s.", "Together these used 33 vCPU-minutes."]}}